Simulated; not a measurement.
{"formula": "LaCu3Fe4O12", "space_group": "Im-3", "property": "shifts of the vibrations at Γ with pressure", "method": {"name": "harmonic modes at Γ, from force constants by displacements in r²SCAN+U, in cells with 2% less and more volume, with the shape and atoms relaxed, in the same magnetic order", "program": "The DFT code, with our own scripts for the modes and their slopes", "known_error": "We haven't tested a magnet's slopes against measurement, but in 14 insulators without moments, half of 62 measured slopes, all under 10 cm⁻¹ per GPa, were met within 0.4."}, "notes": ["A Grüneisen parameter is −d ln ν/d ln V, and a slope is that times the frequency over the bulk modulus, both at zero pressure and 0 K.", "In our tests, two codes' Grüneisen parameters differed by up to 0.15 for lines above 170 cm⁻¹, and mostly by up to 0.4 for those from 90 to 150, and none under 90 was compared. For a line near 90 cm⁻¹ that pressure softens fast, they were −5.9 and −4.4.", "Polar modes are taken at their transverse frequencies.", "The remaining notes are on the crystal's structure and ground state.", "The measured crystal that matches it was made under high pressure, and may be only metastable at normal pressure.", "In our tests on oxides, the gap in r²SCAN with a U missed measured ones by 0.5 eV on average, and was about as often too wide as too narrow.", "r²SCAN+U can choose the wrong magnetic order, or give one to a crystal that really has none."], "structure": {"cell": {"a": 7.425}, "sites": [["La", "2a", 0, 0, 0], ["Cu", "6b", 0, 0.5, 0.5], ["Fe", "8c", 0.25, 0.25, 0.25], ["O", "24g", 0, 0.1673, 0.313]], "relaxed_in": "r²SCAN+U (U = 2.5 eV on Fe)", "starting_structure": "a measured one from the Crystallography Open Database"}, "values": {"highest_mode_slope_cm-1_per_GPa": 4.2, "highest_mode_gruneisen_parameter": 1.46, "least_gruneisen_parameter_of_modes_from_50_cm-1": 0.5, "modes": [{"frequency_cm-1": 120, "symmetry": "Tu", "allowed_in": "infrared", "gruneisen_parameter": 2.7, "slope_cm-1_per_GPa": 1.6, "kinetic_energy_and_motion": "La 61%, Fe 22%"}, {"frequency_cm-1": 152, "symmetry": "Tu", "allowed_in": "infrared", "gruneisen_parameter": 0.5, "slope_cm-1_per_GPa": 0.3, "kinetic_energy_and_motion": "Cu 58%, Fe 28%"}, {"frequency_cm-1": 159, "symmetry": "Eu", "allowed_in": "neither Raman nor infrared", "gruneisen_parameter": 0.8, "slope_cm-1_per_GPa": 0.6, "kinetic_energy_and_motion": "Fe 94%"}, {"frequency_cm-1": 181, "symmetry": "Tu", "allowed_in": "infrared", "gruneisen_parameter": 0.5, "slope_cm-1_per_GPa": 0.4, "kinetic_energy_and_motion": "Cu 63%, O 27%"}, {"frequency_cm-1": 215, "symmetry": "Au", "allowed_in": "neither Raman nor infrared", "gruneisen_parameter": 0.5, "slope_cm-1_per_GPa": 0.5, "kinetic_energy_and_motion": "Fe 90%"}, {"frequency_cm-1": 230, "symmetry": "Tu", "allowed_in": "infrared", "gruneisen_parameter": 1.27, "slope_cm-1_per_GPa": 1.4, "kinetic_energy_and_motion": "Fe 59%, Cu 34%"}, {"frequency_cm-1": 258, "symmetry": "Tg", "allowed_in": "Raman", "gruneisen_parameter": 0.82, "slope_cm-1_per_GPa": 1.0, "kinetic_energy_and_motion": "O 100%"}, {"frequency_cm-1": 287, "symmetry": "Tu", "allowed_in": "infrared", "gruneisen_parameter": 1.55, "slope_cm-1_per_GPa": 2.2, "kinetic_energy_and_motion": "Fe 52%, O 37%"}, {"frequency_cm-1": 309, "symmetry": "Tu", "allowed_in": "infrared", "gruneisen_parameter": 1.76, "slope_cm-1_per_GPa": 2.6, "kinetic_energy_and_motion": "Fe 74%"}, {"frequency_cm-1": 345, "symmetry": "Tu", "allowed_in": "infrared", "gruneisen_parameter": 0.87, "slope_cm-1_per_GPa": 1.5, "kinetic_energy_and_motion": "O 62%, Cu 20%, Fe 18%"}, {"frequency_cm-1": 364, "symmetry": "Eg", "allowed_in": "Raman", "gruneisen_parameter": 0.9, "slope_cm-1_per_GPa": 1.6, "kinetic_energy_and_motion": "O 100%"}, {"frequency_cm-1": 409, "symmetry": "Tu", "allowed_in": "infrared", "gruneisen_parameter": 0.73, "slope_cm-1_per_GPa": 1.4, "kinetic_energy_and_motion": "O 64%, Cu 27%"}, {"frequency_cm-1": 413, "symmetry": "Tg", "allowed_in": "Raman", "gruneisen_parameter": 2.33, "slope_cm-1_per_GPa": 4.7, "kinetic_energy_and_motion": "O 100%"}, {"frequency_cm-1": 453, "symmetry": "Au", "allowed_in": "neither Raman nor infrared", "gruneisen_parameter": 2.52, "slope_cm-1_per_GPa": 5.6, "kinetic_energy_and_motion": "O 90%"}, {"frequency_cm-1": 468, "symmetry": "Ag", "allowed_in": "Raman", "gruneisen_parameter": 0.78, "slope_cm-1_per_GPa": 1.8, "kinetic_energy_and_motion": "O 100%"}, {"frequency_cm-1": 473, "symmetry": "Tg", "allowed_in": "Raman", "gruneisen_parameter": 1.73, "slope_cm-1_per_GPa": 4.0, "kinetic_energy_and_motion": "O 100%; stretches Cu–O"}, {"frequency_cm-1": 473, "symmetry": "Tu", "allowed_in": "infrared", "gruneisen_parameter": 2.0, "slope_cm-1_per_GPa": 4.6, "kinetic_energy_and_motion": "O 85%"}, {"frequency_cm-1": 490, "symmetry": "Eu", "allowed_in": "neither Raman nor infrared", "gruneisen_parameter": 2.31, "slope_cm-1_per_GPa": 5.5, "kinetic_energy_and_motion": "O 94%"}, {"frequency_cm-1": 555, "symmetry": "Ag", "allowed_in": "Raman", "gruneisen_parameter": 1.23, "slope_cm-1_per_GPa": 3.3, "kinetic_energy_and_motion": "O 100%; stretches Cu–O"}, {"frequency_cm-1": 575, "symmetry": "Tg", "allowed_in": "Raman", "gruneisen_parameter": 1.4, "slope_cm-1_per_GPa": 3.9, "kinetic_energy_and_motion": "O 100%"}, {"frequency_cm-1": 576, "symmetry": "Tu", "allowed_in": "infrared", "gruneisen_parameter": 1.47, "slope_cm-1_per_GPa": 4.1, "kinetic_energy_and_motion": "O 77%, Cu 22%; stretches Cu–O"}, {"frequency_cm-1": 587, "symmetry": "Eg", "allowed_in": "Raman", "gruneisen_parameter": 1.22, "slope_cm-1_per_GPa": 3.5, "kinetic_energy_and_motion": "O 100%; stretches Cu–O"}, {"frequency_cm-1": 589, "symmetry": "Tu", "allowed_in": "infrared", "gruneisen_parameter": 1.46, "slope_cm-1_per_GPa": 4.2, "kinetic_energy_and_motion": "O 85%; stretches Cu–O"}], "bulk_modulus_GPa": 206}, "measured": ["Measured: bulk modulus 133 GPa (volume against hydrostatic pressure)."], "ground_state": {"method": "r²SCAN+U", "program": "dft", "energy_above_hull_meV_per_atom": 0, "magnetic_order": "antiferromagnetic"}, "notes_on_the_results": {"notes": ["A separate calculation of its harmonic spectrum, by frozen waves, found no imaginary mode at its own wavevectors."]}, "run_times": {"this_property": ["r²SCAN+U relaxation in a fixed cell, 3 runs (40 atoms, 5×5×5 k-mesh, spin-polarised, 3 steps): 27 to 34 s each on 16 vCPUs (AMD EPYC), summing to 95 s.", "r²SCAN+U finite-difference Γ-point phonons with their ground state, 3 runs (40 atoms, 54 k-points, spin-polarised): 7.2 to 8.7 min each on 16 vCPUs (AMD EPYC), summing to 24 min.", "Together these used 6.8 vCPU-hours."]}}